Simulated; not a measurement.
{"material": "amorphous La₀.₉Hf₀.₁O₁.₅₅ on SiGe", "family": "amorphous insulators on silicon, germanium and other cubic channels", "design": {"channel": "SiGe", "host": "La", "guest": "Hf", "share": 0.1, "nitrogen": 0}, "what": "one cell of amorphous La₀.₉Hf₀.₁O₁.₅₅", "formula": "Hf4La32O56", "method": "Quenched from the melt with the learned potential PET-MAD, which also gave the vibrations, and relaxed with its cell in r²SCAN (our DFT code). The gap with vibrations is from one snapshot, so its difference from the gap at rest is noisy. A gap is at Γ. It passes over one filled level for every 20 anions, and up to as many empty ones that are spread over fewer than ten atoms. The optical permittivity is from r²SCAN in VASP.", "check_against_measurements": {"summary": "This method failed its check, against internal photoemission from one group on 12 channels and photoemission from seven groups on silicon. Between channels, a change in the insulator's conduction edge over the channel's valence edge was 0.68 eV off (root mean square), where 0.5 was allowed and predicting no change gives 0.70. A change of insulator was 0.69 eV off for electrons, against 0.64, and 0.87 for holes, against 0.92. Without silica, both were about twice as far off as predicting no change. Against internal photoemission, the conduction edges of insulators other than silica lay 0.5 eV too low on silicon, on average, and 0.5 eV too high on germanium. Barriers for holes were 0.7 eV too high on average, and Al₂O₃'s and HfO₂'s on silicon 0.9 to 2.3 eV too high. Nine of the alloy channels weren't compared, SiGe among them. The channel's gap, which the barrier for electrons subtracts, is unchecked, as are the density, the permittivity and the bonds.", "properties": {}}, "caveats": ["By our own rule, a cell is partly crystallised if its cations' strongest Bragg peak is over half a perfect crystal's. Glassy ones have 0.15 to 0.4 of it, and some lie between.", "The hybrid's gaps of these glasses can miss those of real films by about 2 eV either way. Silica's is 9.9 eV against a measured 8.9 (Afanas'ev and Stesmans, 2000)."], "quench_ps": 13.8, "partly_crystallised": false, "density_g_cm3": 6.6, "optical_permittivity_zz": 4.319, "gap_ev": {"r2scan": 3.455, "hse06": 4.422, "dielectric_dependent_pbe0": 5.008, "dielectric_dependent_pbe0_with_vibrations": 4.861}, "cations": {"Hf": {"anions_around": 5.5, "median_bond_angstrom": 2.044}, "La": {"anions_around": 6.719, "median_bond_angstrom": 2.491}}, "largest_force_left_ev_angstrom": 0.031, "structure_from_learned_potential": {"lattice_angstrom": [[11.469, 0.0, 0.0], [0.0, 11.469, 0.0], [0.0, 0.0, 11.469]], "sites_fractional": [["O", 0.6883, 0.8382, 0.5391], ["O", 0.9486, 0.7651, 0.8362], ["La", 0.4284, 0.1196, 0.4754], ["La", 0.4061, 0.4192, 0.4064], ["O", 0.3625, 0.9926, 0.7384], ["La", 0.9267, 0.4655, 0.5027], ["La", 0.2011, 0.6018, 0.1493], ["La", 0.0363, 0.7318, 0.3912], ["O", 0.9669, 0.6745, 0.5835], ["O", 0.0679, 0.5347, 0.3465], ["O", 0.9675, 0.6743, 0.1188], ["O", 0.0894, 0.406, 0.125], ["O", 0.8931, 0.3449, 0.3213], ["La", 0.5002, 0.5084, 0.1096], ["La", 0.2158, 0.9353, 0.5888], ["O", 0.266, 0.5327, 0.6405], ["O", 0.4209, 0.8449, 0.5343], ["O", 0.2126, 0.7475, 0.4809], ["O", 0.0581, 0.3079, 0.501], ["La", 0.8868, 0.3546, 0.7978], ["La", 0.0907, 0.639, 0.7364], ["O", 0.5665, 0.0334, 0.99], ["O", 0.4458, 0.7812, 0.8987], ["La", 0.743, 0.9981, 0.8958], ["O", 0.762, 0.5055, 0.7181], ["O", 0.1689, 0.7954, 0.2444], ["O", 0.5588, 0.5146, 0.8953], ["La", 0.1776, 0.0068, 0.2148], ["O", 0.2608, 0.1159, 0.9214], ["O", 0.1157, 0.1155, 0.6609], ["Hf", 0.6636, 0.9366, 0.395], ["O", 0.3572, 0.9416, 0.1181], ["O", 0.0895, 0.2934, 0.8581], ["O", 0.4971, 0.246, 0.3356], ["O", 0.8514, 0.0553, 0.7087], ["La", 0.1331, 0.3173, 0.3097], ["La", 0.2458, 0.312, 0.011], ["O", 0.6059, 0.4443, 0.4774], ["O", 0.5028, 0.6352, 0.6596], ["O", 0.3107, 0.5054, 0.0004], ["La", 0.6341, 0.6434, 0.4668], ["La", 0.8624, 0.8428, 0.6509], ["O", 0.809, 0.9275, 0.3038], ["O", 0.2976, 0.2747, 0.4862], ["La", 0.5785, 0.4172, 0.6933], ["La", 0.3722, 0.8149, 0.3277], ["La", 0.9025, 0.4738, 0.1709], ["O", 0.4798, 0.2843, 0.0285], ["O", 0.5401, 0.2264, 0.6178], ["La", 0.3762, 0.5847, 0.8378], ["Hf", 0.3441, 0.6745, 0.5716], ["La", 0.4667, 0.1287, 0.1613], ["O", 0.0252, 0.458, 0.6904], ["La", 0.8774, 0.0711, 0.1663], ["La", 0.6889, 0.2906, 0.0185], ["La", 0.1944, 0.3273, 0.6622], ["O", 0.3749, 0.3475, 0.7817], ["O", 0.0257, 0.1215, 0.3006], ["La", 0.5253, 0.8296, 0.0736], ["O", 0.6865, 0.2594, 0.8033], ["La", 0.9697, 0.1273, 0.5131], ["La", 0.7316, 0.623, 0.884], ["O", 0.6087, 0.7815, 0.3118], ["La", 0.2799, 0.9027, 0.9155], ["Hf", 0.0047, 0.7971, 0.9975], ["La", 0.7845, 0.7456, 0.2032], ["La", 0.0564, 0.1057, 0.8581], ["O", 0.8188, 0.2779, 0.5855], ["O", 0.6532, 0.6679, 0.0715], ["O", 0.61, 0.0343, 0.7406], ["La", 0.6981, 0.2929, 0.3554], ["O", 0.8285, 0.4469, 0.9681], ["O", 0.4271, 0.6268, 0.4219], ["La", 0.4516, 0.1604, 0.8277], ["O", 0.709, 0.8141, 0.8048], ["O", 0.26, 0.1905, 0.1831], ["O", 0.821, 0.6188, 0.359], ["O", 0.8715, 0.1538, 0.9726], ["Hf", 0.7027, 0.1548, 0.6478], ["O", 0.1594, 0.7211, 0.9535], ["O", 0.0836, 0.9536, 0.014], ["O", 0.5133, 0.9934, 0.3251], ["O", 0.2698, 0.9995, 0.4016], ["O", 0.7044, 0.1639, 0.1855], ["O", 0.4037, 0.6875, 0.155], ["O", 0.6941, 0.0918, 0.4783], ["La", 0.524, 0.8539, 0.7106], ["O", 0.6774, 0.4162, 0.1824], ["O", 0.8479, 0.8856, 0.0517], ["O", 0.0111, 0.9178, 0.5286], ["O", 0.323, 0.4479, 0.234], ["O", 0.2659, 0.7599, 0.7194]]}, "structure_after_r2scan": {"lattice_angstrom": [[11.529, -0.049, 0.112], [-0.049, 11.557, -0.099], [0.112, -0.099, 11.435]], "sites_fractional": [["O", 0.6863, 0.8383, 0.5384], ["O", 0.9572, 0.782, 0.8304], ["La", 0.4293, 0.1224, 0.4768], ["La", 0.4071, 0.4173, 0.4], ["O", 0.3635, 0.9925, 0.7382], ["La", 0.923, 0.4635, 0.5103], ["La", 0.1999, 0.6028, 0.1466], ["La", 0.0355, 0.7307, 0.3919], ["O", 0.9621, 0.672, 0.5837], ["O", 0.0637, 0.5359, 0.343], ["O", 0.9653, 0.6772, 0.1163], ["O", 0.0868, 0.4049, 0.1244], ["O", 0.8914, 0.3472, 0.3208], ["La", 0.4995, 0.511, 0.1056], ["La", 0.2175, 0.9331, 0.5896], ["O", 0.2688, 0.5329, 0.6419], ["O", 0.4209, 0.8411, 0.5335], ["O", 0.2106, 0.7426, 0.4863], ["O", 0.0574, 0.3104, 0.5026], ["La", 0.8899, 0.3528, 0.8033], ["La", 0.0916, 0.6449, 0.7318], ["O", 0.5709, 0.0312, 0.994], ["O", 0.4456, 0.7821, 0.8993], ["La", 0.7447, 0.9976, 0.8946], ["O", 0.7656, 0.5028, 0.7161], ["O", 0.1718, 0.7937, 0.2469], ["O", 0.5583, 0.5164, 0.8917], ["La", 0.1786, 0.006, 0.2193], ["O", 0.2597, 0.1143, 0.925], ["O", 0.1184, 0.1146, 0.6601], ["Hf", 0.6603, 0.9356, 0.3954], ["O", 0.3578, 0.9403, 0.1178], ["O", 0.0902, 0.2897, 0.8587], ["O", 0.4977, 0.2442, 0.3355], ["O", 0.8502, 0.0556, 0.7024], ["La", 0.129, 0.3203, 0.3073], ["La", 0.248, 0.3126, 0.0106], ["O", 0.6075, 0.4443, 0.4789], ["O", 0.5024, 0.6361, 0.657], ["O", 0.3099, 0.5058, 0.9982], ["La", 0.633, 0.6434, 0.4641], ["La", 0.8617, 0.8426, 0.6479], ["O", 0.8048, 0.9303, 0.302], ["O", 0.3006, 0.2776, 0.4877], ["La", 0.5834, 0.4156, 0.6926], ["La", 0.3731, 0.8137, 0.3277], ["La", 0.9022, 0.4776, 0.1749], ["O", 0.4802, 0.2806, 0.0265], ["O", 0.5407, 0.2238, 0.6233], ["La", 0.3753, 0.5861, 0.8357], ["Hf", 0.3453, 0.6735, 0.5704], ["La", 0.4641, 0.127, 0.1607], ["O", 0.0265, 0.4611, 0.6973], ["La", 0.8775, 0.0718, 0.1653], ["La", 0.6881, 0.2903, 0.022], ["La", 0.1949, 0.3297, 0.6644], ["O", 0.3687, 0.3433, 0.7859], ["O", 0.0245, 0.1205, 0.3005], ["La", 0.5275, 0.8297, 0.0716], ["O", 0.6888, 0.2599, 0.8045], ["La", 0.9741, 0.1253, 0.5149], ["La", 0.7317, 0.6226, 0.8815], ["O", 0.6072, 0.7815, 0.311], ["La", 0.2806, 0.9011, 0.9173], ["Hf", 0.0046, 0.8, 0.9967], ["La", 0.7838, 0.7477, 0.202], ["La", 0.0609, 0.1042, 0.8598], ["O", 0.818, 0.2765, 0.5844], ["O", 0.6535, 0.6683, 0.0698], ["O", 0.6116, 0.0344, 0.7426], ["La", 0.6977, 0.2915, 0.3567], ["O", 0.827, 0.4491, 0.9696], ["O", 0.4268, 0.624, 0.4192], ["La", 0.4515, 0.1606, 0.8273], ["O", 0.7091, 0.8126, 0.8046], ["O", 0.2595, 0.1893, 0.1849], ["O", 0.819, 0.6223, 0.3559], ["O", 0.8738, 0.1521, 0.9702], ["Hf", 0.7038, 0.1534, 0.6487], ["O", 0.1573, 0.7214, 0.9518], ["O", 0.0836, 0.9537, 0.0215], ["O", 0.5131, 0.9925, 0.3242], ["O", 0.2713, 0.9982, 0.4052], ["O", 0.7082, 0.1669, 0.1837], ["O", 0.4032, 0.6863, 0.1538], ["O", 0.6882, 0.0913, 0.4786], ["La", 0.5245, 0.8544, 0.7097], ["O", 0.6693, 0.4173, 0.1868], ["O", 0.847, 0.8854, 0.0498], ["O", 0.0129, 0.9159, 0.527], ["O", 0.3187, 0.4468, 0.2308], ["O", 0.2697, 0.7608, 0.7213]]}, "run_times": ["r²SCAN and HSE06 on the channel's crystal in our DFT code (8 atoms): 40 s on 16 vCPUs (AMD EPYC).", "melt, quench and vibrations of the glass with PET-MAD, 6 runs (92 atoms): 702 to 2,034 s each on 4 vCPUs (AMD EPYC, Intel Xeon).", "r²SCAN relaxation of the glass in our DFT code, 6 runs (92 atoms): 170 to 773 s each on 16 vCPUs (AMD EPYC, Intel Xeon).", "levels of the glass in our DFT code, once with HSE06 and twice with dielectric-dependent PBE0, 6 runs (92 atoms): 469 to 843 s each on 16 vCPUs (AMD EPYC, Intel Xeon).", "melt and quench of the insulator on the channel with PET-MAD, 10 runs (206 atoms): 368 to 1,151 s each on 16 vCPUs (AMD EPYC, Intel Xeon).", "r²SCAN relaxation of the stack in our DFT code, 10 runs (206 atoms): 172 to 682 s each on 16 vCPUs (AMD EPYC, Intel Xeon)."]}